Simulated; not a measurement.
{"formula": "BaMg2Ga4Al", "space_group": "R-3m", "property": "optical response and colour of a metal", "method": {"name": "r²SCAN", "program": "dft", "known_error": "In our tests on 21 metals, its reflectance near 633 nm missed the measured one by 4 percentage points in the median, but by 19 to 28 in copper, TiN and AuAl₂, and in an earlier test by 38 in VN."}, "notes": ["The spectrum is that of independent particles, without local fields or spin–orbit coupling. The free electrons' damping isn't calculated, but taken as 0.1 eV. The transitions between bands are smeared by 0.1 eV, and their lifetimes, which would smooth peaks and dips, are left out.", "A reflectance is a flat surface's at normal incidence, and the colour is that of its mirror reflection in daylight. They and ε are means over polarisations. The film is free-standing and has that mean ε, and the sunlight is AM1.5G. The sphere is far smaller than the wavelength, and a value for a range is a mean over photon energy.", "The lowest plasmon is taken as the first energy at which ε₁ rises through zero with an ε₂ under 2, or under 5 if that zero is sharp. The strongest peak of energy loss can lie far higher. Over 8 eV ε₁ often grazes zero, so the plasmon can be many eV wide, and another zero could have counted. Its energy hasn't been tested against measurement."], "structure": {"cell": {"a": 4.682, "c": 28.614}, "sites": [["Ba", "3a", 0, 0, 0], ["Mg", "6c", 0, 0, 0.2301], ["Ga", "6c", 0, 0, 0.1293], ["Ga", "6c", 0, 0, 0.4085], ["Al", "3b", 0, 0, 0.5]], "relaxed_in": "r²SCAN", "starting_structure": "a calculated one from the Alexandria database"}, "values": {"unscreened_plasma_energy_of_free_electrons_eV": 5.33, "least_unscreened_plasma_energy_over_polarisations_eV": 2.5, "polarisation_of_plasmon_and_onset": "across c", "lowest_plasmon_eV": 11.66, "interband_onset_eV": null, "reflectance_percent": {"450 nm": 73, "550 nm": 74, "633 nm": 72, "650 nm": 72}, "permittivity_at_633_nm": {"ε1": -14, "ε2": 24}, "interband_ε2": {"0.5 eV": 106, "0.75 eV": 100, "1 eV": 54, "1.25 eV": 31, "1.5 eV": 31, "2 eV": 23, "3 eV": 12, "5 eV": 2.9}, "plasmonic_quality_−ε1/ε2_at_633_nm": 0.58, "colour_CIELAB": {"L*": 89, "a*": -1, "b*": 1, "C*": 1}, "sunlight_absorbed_by_an_opaque_piece_percent": 26, "daylight_through_a_10_nm_film_percent": 17, "width_of_hyperbolic_range_eV": 0.0, "absorption_of_a_small_sphere_in_water_um2_per_um3": {"400 to 700 nm": 9.2, "700 to 1350 nm": 2.4}, "mean_interband_ε2_from_800_to_2500_nm": 62}, "ground_state": {"method": "r²SCAN", "program": "dft", "energy_above_hull_meV_per_atom": 133, "magnetic_order": "none"}, "notes_on_the_results": {"notes": ["The free electrons' plasma energy is 5.33 eV (6.3 across c and 2.5 along c). The plasmon is given for light polarised across c, where the crystal conducts best. With the transitions between bands, the lowest plasmon lies at 11.66 eV, where that polarisation's ε₁ rises through zero and ε₂, with the free electrons' part, is 0.19.", "For light polarised across c, the ε₂ of the transitions between bands is already over 1 at 0.3 eV, the lowest energy that is looked at, so no onset is given. A clear window, in which it stays under 1 just above the plasmon, is looked for only where the plasmon lies under 5 eV.", "At 633 nm, by axis, ε is −28 + 21i across c and 16 + 28i along c. Depending on the polarisation, it reflects 81% across c and 55% along c, a contrast of 27 points by the unrounded values.", "The absorption of a small sphere of it in water has no strong, clear peak between 0.5 and 5 eV, but rises to 121 μm² per μm³ by 5 eV. The sphere's plasmon needs ε₁ near −3.5 and a small ε₂.", "From 0.36 eV to 2.40 eV, ε₁ is negative for one polarisation and positive for another. But to count as hyperbolic it has to be larger in size than ε₂ in both, and no such range is 0.05 eV wide. Within that stretch it comes nearest at 1.24 eV, where ε is −50 + 36i across c and 21 + 24i along c."]}, "run_times": {"this_property": ["r²SCAN single point with independent-particle optics (8 atoms, 392 k-points, 101 bands, k·p interpolation between the k-points): 72 s on 4 vCPUs (AMD EPYC)."]}}